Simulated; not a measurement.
{"formula": "Sr3In2Ge", "space_group": "Cmcm", "property": "electric field gradients and quadrupole couplings", "method": {"name": "r²SCAN", "program": "dft", "known_error": "In our tests on 74 crystals, 83 quadrupole couplings of various elements lay typically 10% from the measured ones, and within 25% four times in five, though small ones can be far off."}, "notes": ["The gradients are for atoms at rest. Vzz is the tensor's principal value of largest size. A coupling is the size of eQVzz/h, for the isotope's tabulated quadrupole moment Q (Stone, IAEA, INDC(NDS)-0833, 2021). A site's number counts its element's sites in the structure's order.", "Spin–orbit coupling is left out, which can move the gradients at and beside In. In our tests it moved some heavy elements' by next to nothing, and Bi's in Bi₂Se₃ by over half."], "caution": "Some of these results are doubtful; see the notes after them.", "values": {"sites": {"Sr1": {"Vzz_1e21_V_per_m2": -1.42, "asymmetry": 0.15, "isotope": "87Sr", "quadrupole_coupling_size_MHz": 10.5, "highest_NQR_line_MHz": 1.74}, "Sr2": {"Vzz_1e21_V_per_m2": 1.58, "asymmetry": 0.35, "isotope": "87Sr", "quadrupole_coupling_size_MHz": 11.6, "highest_NQR_line_MHz": 1.92}, "In": {"Vzz_1e21_V_per_m2": -8.57, "asymmetry": 0.7, "Vzz_axis": "at 79° to its shortest bond (to Ge)", "isotope": "115In", "quadrupole_coupling_size_MHz": 160, "highest_NQR_line_MHz": 25.6}, "Ge": {"Vzz_1e21_V_per_m2": -6.75, "asymmetry": 0.43, "isotope": "73Ge", "quadrupole_coupling_size_MHz": 32.0, "highest_NQR_line_MHz": 5.25}}}, "structure": {"cell": {"a": 4.738, "b": 12.307, "c": 13.867}, "sites": [["Sr", "4c", 0, 0.1457, 0.25], ["Sr", "8f", 0, 0.137, 0.5949], ["In", "8f", 0, 0.4264, 0.586], ["Ge", "4c", 0, 0.4358, 0.25]], "relaxed_in": "r²SCAN", "starting_structure": "a calculated one, made by putting other elements into a structure from the Materials Project or the Crystallography Open Database and relaxing it with the learned potential PET-OMat"}, "ground_state": {"method": "r²SCAN", "program": "dft", "energy_above_hull_meV_per_atom": 18, "magnetic_order": "none"}, "notes_on_the_results": {"notes": ["By Löwdin's projections, In's p orbital along the axis of Vzz holds 0.86 electrons, and the two across it 0.73 each on average. These counts move charge from anions to cations, so they compare only between sites with like neighbours, and to about 0.03 electron. In our tests an imbalance of under 0.2 electron followed the gradient poorly.", "At Sr1, Sr2 and Ge, a coarser mesh of k-points may change the gradient by up to a quarter, or by 0.04 × 10²¹ V/m² where it is small."]}, "run_times": {"this_property": ["r²SCAN single point with electric field gradients, 2 runs (12 atoms): 12 s (288 k-points) and 18 s (480 k-points) on 16 vCPUs (AMD EPYC).", "r²SCAN single point (12 atoms, 288 k-points): 18 s on 16 vCPUs (AMD EPYC).", "Together these used 13 vCPU-minutes."]}}